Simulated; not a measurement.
{"material": "Pt(111) on Pb-ended PbTiO₃(100) (tetragonal perovskite structure)", "family": "metal films on oxides and halides", "design": {"metal": "Pt(111)", "substrate": "PbTiO3(100):Pb"}, "interface": "Pt(111) on Pb-ended PbTiO₃(100) (tetragonal perovskite structure)", "metal_structure": "fcc", "model": "A clean film on a clean face, at 0 K. It is strained to a common cell with at least six of its atoms to a layer, and never to a smaller one or a multiple of that, even where the two lattices match, so it usually meets the face at many different sites. The work of adhesion is the work to part them, or twice the metal's surface energy if that is less. The contact angle follows from it by the Young–Dupré equation.", "method": "r²SCAN+rVV10 with PAW at 450 eV, in the DFT code. The learned potential PET-MAD searched for the face's reconstruction and the film's placing, and DFT relaxed the lowest that it found, with the ceramic's lower half held and the film's outer layers rigid. There is no dipole correction. Each material's crystal and surface energy, and an insulator's band edges, were calculated once beforehand, and aren't among this design's timed runs.", "check_against_measurements": {"summary": "The work of adhesion was compared with published wetting, mostly read at second hand (Harding 1970, Ogino 1973, Li 1992, Gladkikh 2015, and others). Nearly all is of liquid drops, whose works were divided by 0.78, the median ratio of the liquids' measured tensions to the calculated surface energies. On 46 pairs, changes were 0.73 J/m² off, against 0.84 for predicting none, but changes of substrate alone were no better than predicting none, and Fe, Co and Ni on silica came out about 1 J/m² too low. So the least change is supported only for a change of metal. A single contact angle, fitted to all pairs, does better, at 0.60. Pairs that reacted in the laboratory were left out, though some are allowed here, such as Ti on MgO. The angle was not scored, and the height and the barrier are unchecked. Three pairs that were found later, on Y₂O₃ and BaTiO₃, were missed by 0.4 to 0.6 J/m², and leave those figures nearly as they are. Only 16 of the listed crystals were compared, so the rest are unchecked, as are films of Sb, Bi and compounds.", "properties": {"work of adhesion": {"bar": "missed, with an error in a change of 0.73 J/m² where at most 0.45 was allowed, and 73% of signs right where 80% were needed", "least_change_taken_as_resolved": "0.8 J/m²"}}, "failed": {"a work of adhesion's change between two substrates": "an error in a change of 0.68 J/m², against a bar of 0.45 and 0.60 for predicting no change"}}, "warnings": ["This face's ending names its highest atoms, or an ionic crystal's highest cation, which needn't make up its whole outer plane.", "There is no Hubbard U, and no spin unless the metal is a magnet, so electrons that pass to the oxide's cations are poorly described.", "There is no spin–orbit coupling, which weakens the bonds of metallic bismuth, and lowers the conduction edge of a compound of lead or bismuth."], "work_of_adhesion_J_per_m2": 0.96, "work_to_part_J_per_m2": 0.96, "work_to_part_before_sides_relax_J_per_m2": 1.19, "work_to_part_by_PET_MAD_J_per_m2": 0.54, "given_back_as_sides_relax_J_per_m2": {"film": 0.06, "ceramic": 0.17}, "contact_angle_degrees": 123, "metal_surface_energy_J_per_m2": 2.1, "ceramic_surface_energy_mean_of_both_faces_J_per_m2": 1.07, "first_layer_above_highest_ceramic_atom_angstrom": 2.43, "first_layer_to_nearest_ceramic_atom": {"Pt–Ti": {"least_angstrom": 4.27, "mean_angstrom": 4.85, "film_atoms": 10, "film_atoms_near_the_least": 1, "near_means_within_angstrom": 0.35}, "Pt–O": {"least_angstrom": 2.14, "mean_angstrom": 3.15, "film_atoms": 10, "film_atoms_near_the_least": 1, "near_means_within_angstrom": 0.35}, "Pt–Pb": {"least_angstrom": 2.79, "mean_angstrom": 3.15, "film_atoms": 10, "film_atoms_near_the_least": 4, "near_means_within_angstrom": 0.35}}, "in_the_top_angstrom_of_a_cell_of_the_bare_face": "1 Pb and 1 O", "area_angstrom2": 65.3, "film_principal_strains": [0.0358, -0.055], "angle_as_laid_between_film_shortest_in_plane_bond_and_face_shortest_repeat_degrees": 8.8, "k_mesh": [5, 2, 1], "electron_barrier_with_HSE06_edges_eV": 2.14, "ceramic_HSE06_gap_on_its_mesh_eV": 2.93, "barrier_range_over_the_middle_atoms_eV": 0.25, "barrier_definition": "The bulk's HSE06 conduction edge, lined up on the electrostatic potential at the slab's middle atoms, less the slab's r²SCAN+rVV10 Fermi level. The range is the span of those atoms' line-ups. That span is between single sites of a thin, relaxed slab, and isn't the mean's error. In 173 test designs the innermost atoms alone moved the mean by at most about 0.25 eV.", "bulk_HSE06_and_r2SCAN_edges_seconds_on_16_CPUs": 9, "crystals": ["PbTiO₃ is indexed in P4mm, with a = 3.874 Å, c = 4.215 Å, as DFT relaxed it. It started from the Crystallography Open Database's entry 2107521, which PET-MAD relaxed first."], "structure_relaxed_by_PET_MAD": {"cell_angstrom": [[3.874, 4.215, 0.0], [-7.749, 8.43, 0.0], [0.0, 0.0, 30.461]], "elements": ["Ti", "Ti", "Ti", "Ti", "O", "O", "O", "O", "O", "O", "O", "O", "Pb", "Pb", "Pb", "Pb", "O", "O", "O", "O", "Ti", "Ti", "Ti", "Ti", "O", "O", "O", "O", "O", "O", "O", "O", "Pb", "Pb", "Pb", "Pb", "O", "O", "O", "O", "Ti", "Ti", "Ti", "Ti", "O", "O", "O", "O", "O", "O", "O", "O", "Pb", "Pb", "Pb", "Pb", "O", "O", "O", "O", "Pt", "Pt", "Pt", "Pt", "Pt", "Pt", "Pt", "Pt", "Pt", "Pt", "Pt", "Pt", "Pt", "Pt", "Pt", "Pt", "Pt", "Pt", "Pt", "Pt", "Pt", "Pt", "Pt", "Pt", "Pt", "Pt", "Pt", "Pt", "Pt", "Pt", "Pt", "Pt", "Pt", "Pt", "Pt", "Pt", "Pt", "Pt", "Pt", "Pt"], "positions_angstrom": [[-1.937, 6.157, 5.698], [-1.937, 10.372, 5.698], [-5.812, 10.372, 5.698], [1.937, 6.157, 5.698], [-1.938, 7.908, 5.649], [-5.812, 7.908, 5.649], [1.937, 3.693, 5.649], [-1.938, 3.693, 5.649], [-3.875, 5.837, 5.5], [-3.875, 10.052, 5.5], [-0.0, 1.622, 5.5], [-0.0, 5.837, 5.5], [-0.0, 8.373, 7.38], [-3.874, 8.373, 7.38], [-3.874, 12.588, 7.38], [-0.0, 4.158, 7.38], [-1.938, 5.849, 7.504], [-1.938, 10.064, 7.504], [-5.812, 10.064, 7.504], [1.937, 5.849, 7.504], [-1.937, 6.181, 9.474], [-1.937, 10.396, 9.474], [-5.812, 10.396, 9.474], [1.937, 6.181, 9.474], [-1.937, 7.945, 9.474], [-5.812, 7.945, 9.474], [1.937, 3.73, 9.474], [-1.937, 3.73, 9.474], [-3.874, 5.821, 9.474], [-3.874, 10.036, 9.474], [0.0, 1.606, 9.474], [-0.0, 5.821, 9.474], [-3.891, 4.266, 11.42], [-3.878, 8.478, 11.435], [0.058, 0.024, 11.433], [-0.014, 4.243, 11.413], [-1.9, 5.809, 11.375], [-1.933, 10.046, 11.356], [-5.857, 10.062, 11.381], [1.939, 5.869, 11.418], [-1.935, 6.254, 13.383], [-1.932, 10.446, 13.373], [-5.796, 10.446, 13.42], [1.943, 6.168, 13.344], [-1.916, 8.022, 13.299], [-5.821, 8.005, 13.294], [1.912, 3.805, 13.43], [-1.937, 3.706, 13.395], [-3.86, 5.876, 13.285], [-3.878, 10.096, 13.279], [-0.028, 1.619, 13.409], [0.023, 5.818, 13.37], [-3.862, 4.44, 15.312], [-3.825, 8.621, 15.355], [0.08, 0.106, 15.358], [-0.048, 4.342, 15.276], [-1.929, 5.862, 15.202], [-1.951, 10.072, 15.208], [-5.775, 10.009, 15.224], [1.897, 5.772, 15.549], [-1.997, 18.755, 17.608], [-4.0, 16.597, 18.074], [-6.736, 17.018, 18.054], [-4.781, 19.122, 18.04], [-7.497, 19.542, 18.097], [-10.197, 19.962, 18.082], [-5.57, 21.645, 18.104], [-8.273, 22.08, 18.102], [-3.207, 14.07, 18.061], [-1.298, 16.187, 18.095], [-1.015, 17.619, 20.378], [-2.961, 15.514, 20.419], [-5.668, 15.878, 20.278], [-3.702, 18.043, 20.373], [-6.411, 18.43, 20.413], [-9.137, 18.879, 20.426], [-4.49, 20.553, 20.404], [-7.205, 20.983, 20.436], [-9.928, 21.411, 20.418], [-7.988, 23.524, 20.432], [-3.778, 12.36, 22.695], [-1.841, 14.467, 22.695], [-4.553, 14.889, 22.695], [-2.616, 16.996, 22.695], [-5.328, 17.418, 22.695], [-8.04, 17.839, 22.695], [-3.39, 19.525, 22.695], [-6.102, 19.947, 22.695], [-8.814, 20.368, 22.695], [-6.877, 22.476, 22.695], [-2.228, 18.542, 24.961], [-4.165, 16.434, 24.961], [-6.877, 16.856, 24.961], [-4.94, 18.963, 24.961], [-7.652, 19.385, 24.961], [-10.364, 19.806, 24.961], [-5.715, 21.492, 24.961], [-8.427, 21.914, 24.961], [-3.39, 13.905, 24.961], [-1.453, 16.013, 24.961]]}, "structure_relaxed_by_DFT": {"cell_angstrom": [[3.874, 4.215, 0.0], [-7.749, 8.43, 0.0], [0.0, 0.0, 30.461]], "elements": ["Ti", "Ti", "Ti", "Ti", "O", "O", "O", "O", "O", "O", "O", "O", "Pb", "Pb", "Pb", "Pb", "O", "O", "O", "O", "Ti", "Ti", "Ti", "Ti", "O", "O", "O", "O", "O", "O", "O", "O", "Pb", "Pb", "Pb", "Pb", "O", "O", "O", "O", "Ti", "Ti", "Ti", "Ti", "O", "O", "O", "O", "O", "O", "O", "O", "Pb", "Pb", "Pb", "Pb", "O", "O", "O", "O", "Pt", "Pt", "Pt", "Pt", "Pt", "Pt", "Pt", "Pt", "Pt", "Pt", "Pt", "Pt", "Pt", "Pt", "Pt", "Pt", "Pt", "Pt", "Pt", "Pt", "Pt", "Pt", "Pt", "Pt", "Pt", "Pt", "Pt", "Pt", "Pt", "Pt", "Pt", "Pt", "Pt", "Pt", "Pt", "Pt", "Pt", "Pt", "Pt", "Pt"], "positions_angstrom": [[-1.937, 6.157, 5.698], [-1.937, 10.372, 5.698], [-5.812, 10.372, 5.698], [1.937, 6.157, 5.698], [-1.938, 7.908, 5.649], [-5.812, 7.908, 5.649], [1.937, 3.693, 5.649], [-1.938, 3.693, 5.649], [-3.875, 5.837, 5.5], [-3.875, 10.052, 5.5], [-0.0, 1.622, 5.5], [-0.0, 5.837, 5.5], [0.0, 8.373, 7.38], [-3.874, 8.373, 7.38], [-3.874, 12.588, 7.38], [0.0, 4.158, 7.38], [-1.938, 5.849, 7.504], [-1.938, 10.064, 7.504], [-5.812, 10.064, 7.504], [1.937, 5.849, 7.504], [-1.937, 6.181, 9.474], [-1.937, 10.396, 9.474], [-5.812, 10.396, 9.474], [1.937, 6.181, 9.474], [-1.937, 7.945, 9.474], [-5.812, 7.945, 9.474], [1.937, 3.73, 9.474], [-1.937, 3.73, 9.474], [-3.874, 5.821, 9.474], [-3.874, 10.036, 9.474], [0.0, 1.606, 9.474], [0.0, 5.821, 9.474], [-3.881, 4.252, 11.369], [-3.884, 8.467, 11.374], [0.033, 0.024, 11.382], [-0.012, 4.233, 11.359], [-1.91, 5.805, 11.383], [-1.93, 10.038, 11.366], [-5.857, 10.052, 11.388], [1.941, 5.856, 11.423], [-1.935, 6.24, 13.355], [-1.944, 10.419, 13.344], [-5.804, 10.429, 13.385], [1.929, 6.144, 13.361], [-1.902, 8.009, 13.312], [-5.845, 7.981, 13.32], [1.921, 3.794, 13.432], [-1.954, 3.694, 13.416], [-3.859, 5.873, 13.299], [-3.883, 10.069, 13.269], [-0.036, 1.628, 13.414], [0.011, 5.794, 13.342], [-3.864, 4.425, 15.244], [-3.847, 8.578, 15.257], [0.065, 0.097, 15.282], [-0.068, 4.317, 15.2], [-1.901, 5.846, 15.189], [-1.958, 10.02, 15.184], [-5.774, 9.982, 15.183], [1.834, 5.756, 15.498], [-2.116, 18.628, 17.624], [-4.11, 16.499, 17.942], [-6.843, 16.919, 17.967], [-4.906, 19.018, 17.915], [-7.614, 19.448, 17.964], [-10.319, 19.873, 17.97], [-5.68, 21.554, 17.98], [-8.373, 21.98, 17.996], [-3.305, 13.984, 17.959], [-1.41, 16.063, 17.961], [-1.031, 17.601, 20.186], [-2.962, 15.489, 20.276], [-5.67, 15.88, 20.202], [-3.7, 18.024, 20.193], [-6.422, 18.422, 20.266], [-9.145, 18.855, 20.272], [-4.503, 20.533, 20.256], [-7.212, 20.958, 20.278], [-9.942, 21.381, 20.277], [-7.997, 23.499, 20.282], [-3.717, 12.361, 22.524], [-1.78, 14.469, 22.524], [-4.492, 14.89, 22.524], [-2.555, 16.998, 22.524], [-5.267, 17.419, 22.524], [-7.979, 17.841, 22.524], [-3.33, 19.527, 22.524], [-6.042, 19.948, 22.524], [-8.754, 20.37, 22.524], [-6.817, 22.477, 22.524], [-2.168, 18.543, 24.79], [-4.105, 16.436, 24.79], [-6.817, 16.857, 24.79], [-4.88, 18.965, 24.79], [-7.592, 19.386, 24.79], [-10.304, 19.808, 24.79], [-5.654, 21.494, 24.79], [-8.366, 21.915, 24.79], [-3.33, 13.907, 24.79], [-1.393, 16.014, 24.79]]}, "notes_on_the_results": {"warnings": ["The ceramic's top, from which the height is taken, is at its highest O, and 0.27 Å above the bare face's. Of the atoms in its outer 1 Å, 1 of 4 O has risen by 0.28 Å. The rest have kept their heights within 0.1 Å."]}, "run_times": ["search of a film's placings with PET-MAD (100 atoms): 83 s on 16 vCPUs (Intel Xeon).", "r²SCAN+rVV10 relaxation of a slab, 5 runs (40 to 100 atoms): 47 to 570 s each on 16 vCPUs (AMD EPYC).", "r²SCAN+rVV10 levels of a slab (100 atoms): 76 s on 16 vCPUs (AMD EPYC)."]}